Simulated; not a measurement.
{"formula": "La2PtAl6Si4", "space_group": "R-3m", "property": "surface energy and work function", "of": {"face": "(1 0 -1 4)", "termination": "Si, with LaAl2 at 0.65 Å beneath it as cut"}, "method": {"name": "r²SCAN on a slab", "program": "dft", "known_error": "In our r²SCAN tests, work functions were 0.2 eV too low on average and up to 0.7 (37 faces of 16 crystals), and five elements' mean surface energies within 21% of measurement; compounds' are untested."}, "notes": ["The surface stress is rough: in our test on one face of a metal, it went from 0.8 to 1.9 N/m with the mesh and the thickness.", "The slab is bare and stoichiometric. A learned potential (PET-OMat) chose its cut and starting positions, from which r²SCAN relaxed it. A reconstruction may have been missed, and no other thickness was tried.", "The values leave out spin–orbit coupling."], "caution": "Some of these results are doubtful; see the notes after them.", "values": {"surface_energy_J_per_m2": 1.1, "work_function_eV": 3.9, "tensile_surface_stress_averaged_over_directions_N_per_m": 0.9, "outer_atoms_move_out_from_slab_middle_A": {"Si": -0.13}}, "structure": {"cell": {"a": 4.195, "c": 53.086}, "sites": [["La", "6c", 0, 0, 0.4326], ["Pt", "3a", 0, 0, 0], ["Al", "6c", 0, 0, 0.0476], ["Al", "6c", 0, 0, 0.1842], ["Al", "6c", 0, 0, 0.3193], ["Si", "6c", 0, 0, 0.1365], ["Si", "6c", 0, 0, 0.2695]], "relaxed_in": "r²SCAN", "starting_structure": "a guess, made by putting other elements into another crystal's structure, and relaxing or resizing it with learned potentials", "slab": {"atoms": 39, "thickness_A": 10.5, "surface_cell": {"a": 4.19, "b": 18.35, "gamma": 90.0}}}, "ground_state": {"method": "r²SCAN", "program": "dft", "energy_above_hull_meV_per_atom": 5, "magnetic_order": "none"}, "notes_on_the_results": {"notes": ["Relaxing forms new Al–Si bonds of 2.57 Å in place of severed ones.", "It moves Al atoms by up to 2.3 Å, so the values are of a face that has rearranged, and may no longer end as it was cut.", "The cut breaks 7.8 Al–Si (2.51 to 2.57 Å), 5.2 La–Si (3.07 to 3.13 Å), 2.6 Al–Al (2.85 Å), 2.6 La–Al (3.59 Å) and 2.6 Pt–Al (2.53 Å) bonds per nm², besides 5.2 Al–Al (3.01 to 3.06 Å) contacts, for the two new faces together."]}, "run_times": {"this_property": ["The learned potential PET-OMat, first guess at the structure, which DFT may not use (13 atoms): 7 s on 4 vCPUs (Intel Xeon).", "The learned potential PET-OMat, screening and relaxations of candidate slabs, 5 runs: from 23 s (at most 112 atoms, 1 face) to 4.4 min (at most 112 atoms, 14 faces) on 16 vCPUs, summing to 13 min.", "r²SCAN relaxation in a fixed cell, 4 runs (cell with vacuum): from 8 s (13 atoms, 81 k-points, 4 steps) to 2.0 min (39 atoms, 27 k-points, 6 steps) on 16 vCPUs, summing to 3.6 min.", "r²SCAN single point (13 atoms, 169 k-points, cell with vacuum): 37 s on 4 vCPUs (Intel Xeon).", "r²SCAN single point, 6 runs: from 21 s (13 atoms, 741 k-points) to 2.1 min (39 atoms, 52 k-points, cell with vacuum) on 16 vCPUs, summing to 5.5 min.", "Together these used 6.0 vCPU-hours.", "These runs were for 4 cuts of its faces together."]}}